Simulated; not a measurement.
{"series": "The residual resistivity of Al3Ti (D022) with defects, about 6 for each 100 of all the crystal's sites", "what_changes": "the defect", "about": "These values are gathered from the members' own records, and the series may have further members that aren't given here. A pair of members is compared in the methods that have both. The methods disagree on it if two put it in opposite orders, each by more than any stated margin, and it's otherwise too close to tell if one is within that margin. Signs are counted likewise. A percentage is null where the mean size is within the margin. Agreement between methods doesn't show that they're right.", "quantities": [{"quantity": "the residual resistivity, in µΩ·cm", "methods_and_checks": [{"for": ["Al on sites of Ti", "Cl on sites of Al", "Ti on sites of Al", "vacancies on sites of Al", "vacancies on sites of Ti"], "about": "The Kubo–Greenwood formula on plane-wave DFT in VASP, with our own extrapolation from an added scattering rate η to none, in three random supercells of about 200 sites, with their atoms at rest after relaxations by a learned potential and then PBEsol. The cells' scatter leaves a value unsure by several per cent or more, in all the methods alike, so close members' order is unsure. We didn't calculate whether a crystal would hold so much disorder. We compared about 680 of our results with about 3 defects for each 100 sites, in PBEsol, with the dilute limit by another method and program, which they needn't match exactly. In hosts with ample carriers, about 530 defects with no spin gave a median of 0.99 times that limit, with four fifths between 0.78 and 1.22 times, and all between 0.3 and 2.5. Another 70 weak scatterers, whose limit is under 5 µΩ·cm, gave 0.8 to 2.3 times, and 34 that were run with spin 0.2 to 1.9. In semimetals and other hosts with few carriers, 46 gave 0.1 to 3.3 times. That leaves out the cases that we call unresolved and ten whose guests lay in another place, and no larger amount was compared. The functionals share these errors, so their spread is no bound on them. This method narrowly passed its lab check on crystals. r²SCAN (or PBEsol, for three with moments) was off by a factor of 1.32 on average, where our limit for passing is 1.35, against the measured residual resistivities of 21 crystals with 2 to 26% of vacancies or solutes. It gave 0.6 to 1.3 times the measured value, but 3.5 times for one nitride whose perfect crystal is unstable. It put in the right order all ten pairs that differ only in amount, and whose measured values differ by over 20%. None had interstitials or exchanged atoms, and none was of NiAl, TiN, Ru, Mo, Rh or Ir."}, {"for": ["C between the sites", "N between the sites", "O between the sites"], "about": "The Kubo–Greenwood formula on plane-wave DFT in VASP, with our own extrapolation from an added scattering rate η to none, in three random supercells of about 200 sites, with their atoms at rest after relaxations by a learned potential and then PBEsol. That potential alone chose the place between the sites. The cells' scatter leaves a value unsure by several per cent or more, in all the methods alike, so close members' order is unsure. We didn't calculate whether a crystal would hold so much disorder. We compared about 680 of our results with about 3 defects for each 100 sites, in PBEsol, with the dilute limit by another method and program, which they needn't match exactly. In hosts with ample carriers, about 530 defects with no spin gave a median of 0.99 times that limit, with four fifths between 0.78 and 1.22 times, and all between 0.3 and 2.5. Another 70 weak scatterers, whose limit is under 5 µΩ·cm, gave 0.8 to 2.3 times, and 34 that were run with spin 0.2 to 1.9. In semimetals and other hosts with few carriers, 46 gave 0.1 to 3.3 times. That leaves out the cases that we call unresolved and ten whose guests lay in another place, and no larger amount was compared. The functionals share these errors, so their spread is no bound on them. This method narrowly passed its lab check on crystals. r²SCAN (or PBEsol, for three with moments) was off by a factor of 1.32 on average, where our limit for passing is 1.35, against the measured residual resistivities of 21 crystals with 2 to 26% of vacancies or solutes. It gave 0.6 to 1.3 times the measured value, but 3.5 times for one nitride whose perfect crystal is unstable. It put in the right order all ten pairs that differ only in amount, and whose measured values differ by over 20%. None had interstitials or exchanged atoms, and none was of NiAl, TiN, Ru, Mo, Rh or Ir."}], "members": [{"member": "Al on sites of Ti", "r²SCAN": 110.0, "PBEsol": 113.0, "LDA": 116.0}, {"member": "C between the sites", "note": "In r²SCAN, PBEsol and LDA a higher range of η moves the value by over 20%.", "r²SCAN": 55.7, "PBEsol": 60.2, "LDA": 60.7}, {"member": "Cl on sites of Al", "r²SCAN": 166.0, "PBEsol": 164.0, "LDA": 164.0}, {"member": "N between the sites", "r²SCAN": 106.0, "PBEsol": 110.0, "LDA": 111.0}, {"member": "O between the sites", "r²SCAN": 98.6, "PBEsol": 99.0, "LDA": 98.9}, {"member": "Ti on sites of Al", "note": "Its moments began parallel, and its electrons' spins never flip. Unaligned moments or spin–orbit coupling could raise the value. r²SCAN tends to overestimate metals' moments.", "PBEsol": 139.0, "r²SCAN": 133.0, "LDA": 141.0}, {"member": "vacancies on sites of Al", "r²SCAN": 107.0, "PBEsol": 102.0, "LDA": 102.0}, {"member": "vacancies on sites of Ti", "r²SCAN": 135.0, "PBEsol": 137.0, "LDA": 138.0}], "agreement": {"margin": 2.0, "all methods": {"on_each_member's_sign": {"agree": 8, "disagree": 0}, "on_each_pair's_order": {"agree": 26, "disagree": 0, "too_close_to_tell": 2}}, "PBEsol against r²SCAN": {"on_each_member's_sign": {"agree": 8, "disagree": 0}, "on_each_pair's_order": {"agree": 26, "disagree": 0, "too_close_to_tell": 2}, "mean_difference": 1.61, "mean_absolute_difference_as_percent_of_the_mean_size": 3.0, "mean_absolute_difference_in_changes_between_members_as_percent_of_their_mean_size": 11.7}, "LDA against r²SCAN": {"on_each_member's_sign": {"agree": 8, "disagree": 0}, "on_each_pair's_order": {"agree": 26, "disagree": 0, "too_close_to_tell": 2}, "mean_difference": 2.54, "mean_absolute_difference_as_percent_of_the_mean_size": 3.8, "mean_absolute_difference_in_changes_between_members_as_percent_of_their_mean_size": 14.2}}}]}